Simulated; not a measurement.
{"formula": "MnH2I2", "space_group": "C2/m", "property": "effective masses", "method": {"name": "r²SCAN+U+rVV10 without spin–orbit coupling or phonons, as the bare bands' conductivity masses, averaged over each edge's carriers at 300 K", "program": "The DFT code and BoltzTraP2 26.3.1", "known_error": "We have no test on magnets, whose masses depend strongly on the functional and the U."}, "notes": ["The layers lie in the ab plane.", "A carrier's mass is the harmonic mean over directions.", "The distance to the next band is the least at one k-point, among the states within 0.1 eV of the edge.", "A density-of-states mass is that of one band with both spins which would hold as many carriers.", "Spin–orbit coupling on its heavy atoms can change the masses markedly.", "The moments are held in their order, which a real crystal may have lost at 300 K. Another order, even of nearly the same energy, can halve or double a heavy mass.", "Values are capped at 50 mₑ. A heavier mass is only rough, and the interpolation's noise can make it far too light.", "These masses can depend strongly on the U, and with the same U two codes differed by a quarter in one of our tests. Real carriers in such a crystal may hop as small polarons, which are left out.", "Coordinates of k are in the reciprocal axes of the conventional cell.", "The remaining notes are on the crystal's structure and ground state.", "In our tests on five chlorides and bromides, the gap in r²SCAN with a U was up to 1.5 eV too narrow.", "With spin–orbit coupling a gap in r²SCAN+U+rVV10 is usually too narrow, so it needn't be nearer the real one than the gap without.", "r²SCAN+U+rVV10 can choose the wrong magnetic order, or give one to a crystal that really has none."], "caution": "Some of these results are doubtful; see the notes after them.", "structure": {"cell": {"a": 7.171, "b": 4.147, "c": 8.98, "beta": 90.4}, "sites": [["Mn", "2a", 0, 0, 0], ["H", "4i", 0.0433, 0, 0.5231], ["I", "4i", 0.3319, 0, 0.8142]], "relaxed_in": "r²SCAN+U+rVV10 (U = 1.7 eV on Mn)", "starting_structure": "a calculated one from the Alexandria database"}, "values": {"electron_mass_mₑ": 1.2, "electron_masses_by_direction_mₑ": {"along b": 0.77, "along a": 0.86, "along c": 46}, "electron_mass_within_layers_mₑ": 0.81, "electron_density_of_states_mass_mₑ": 2.7, "effective_density_of_conduction_states_at_300_K_per_cm3": 1.1e+20, "conduction_bottom_at": "zone-boundary point k = (1, 0, −0.5)", "distance_to_the_next_conduction_band_of_its_spin_eV": 0.72, "distance_to_the_conduction_bottom_of_the_other_spin_eV": 0.32, "hole_mass_mₑ": 1.9, "hole_masses_by_direction_mₑ": {"along a": 1.3, "along b": 1.3, "along c": "over 50"}, "hole_mass_within_layers_mₑ": 1.3, "hole_density_of_states_mass_mₑ": 3.7, "effective_density_of_valence_states_at_300_K_per_cm3": 1.8e+20, "valence_top_at": "zone-boundary point k = (0, 0, 0.5)", "distance_to_the_next_valence_band_of_its_spin_eV": 0.0, "distance_to_the_valence_top_of_the_other_spin_eV": 0.52}, "ground_state": {"method": "r²SCAN+U+rVV10", "program": "dft", "energy_above_hull_meV_per_atom": 15, "magnetic_order": "ferromagnetic", "kind_of_order_is_decided_in_this_method": false}, "notes_on_the_results": {"notes": ["Holes, whose edge lies at the zone-boundary point k = (0, 0, 0.5): 1.27 mₑ along a, 1.28 along b and over 160 along c, with a harmonic mean of 1.90. Within the layers the mass runs from 1.27 mₑ along a to 1.28 along b, with a harmonic mean of 1.27. Their density-of-states mass, that of one band with both spins which would hold as many carriers as all their valleys do, is 3.67 mₑ. Two bands of one spin meet at the edge, to within 5 meV. The other spin's edge lies about 0.52 eV lower.", "A check of the slopes at some points suggests that the interpolation makes the holes about 12% too heavy.", "The remaining notes are on the crystal's structure and ground state.", "The magnetic order is undecided, since the lowest states are too close to rank with confidence."]}, "run_times": {"this_property": ["r²SCAN+U+rVV10 single point with band energies, 5 runs (5 atoms, 324 k-points, spin-polarised): from 7 s (bands at 105 k-points) to 19 s (bands at 320 k-points) on 16 vCPUs, summing to 70 s.", "BoltzTraP2, band interpolation and Boltzmann transport (5 atoms, 5 bands, 625 irreducible k-points): 14 s on 4 vCPUs (AMD EPYC).", "Together these used 20 vCPU-minutes."]}}